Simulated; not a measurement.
{"formula": "BiMgVO5", "space_group": "P2_1/c", "property": "point defect", "of": {"defect": "Mg on Bi's site"}, "method": {"name": "r²SCAN supercell at one k-point, searched from several starting structures in PBEsol, corrected for its size, and set against HSE06's band edges", "program": "VASP 6.6.1, with our DFT code for the band edges and the permittivity, and pydefect 0.10.1 for the correction", "known_error": "This sort of defect wasn't checked systematically, but donors' levels deeper than 0.1 eV were 0.4 eV from measured ones on average, and anion vacancies' 0.6 eV, and localised holes were up to 0.8 eV too deep; formation energies were 0.5 eV off for Schottky and Frenkel pairs, nearly all in halides, and a like calculation of neutral oxygen vacancies was 0.8 eV off."}, "notes": ["Charges from +1 to −1 were calculated, in a supercell of 96 atoms whose images lie 10.4 Å apart. There, at one mean-value k-point, away from Γ, VASP relaxed nine defect structures with PBEsol, and then, with r²SCAN, the best at each charge that the defect held. A relaxation stops, often at its first step in the second functional, once it is predicted to gain under 4 meV more in the first or 8 meV in the second, and that gain is counted. One that runs out of steps may have up to 50 meV left. The size correction (after Kumagai and Oba) uses a static permittivity of 9 to 22 by axis.", "This Mg has no valence electron left to give once the defect's charge is −1, so at +1 the further holes are on the host's atoms. Only the nearest neighbours are listed, so longer bonds may be left out. In such a compound of Bi and V, HSE06's gap may be too wide as well as too narrow, and the levels' depths err with it. The edges' error also passes into the formation energies of charged states, and of those with a shallow or localised carrier.", "The remaining notes are on the crystal's structure and ground state.", "With spin–orbit coupling a gap in r²SCAN is usually too narrow, so it needn't be nearer the real one than the gap without."], "caution": "Some of these results are doubtful; see the notes after them.", "structure": {"cell": {"a": 5.31, "b": 11.605, "c": 7.847, "beta": 113.03}, "sites": [["Bi", "4e", 0.0656, 0.0947, 0.1796], ["Mg", "4e", 0.4491, 0.079, 0.8236], ["V", "4e", 0.1897, 0.6492, 0.9732], ["O", "4e", 0.1493, 0.1729, 0.6311], ["O", "4e", 0.2373, 0.0261, 0.9837], ["O", "4e", 0.2569, 0.5731, 0.1741], ["O", "4e", 0.2958, 0.5699, 0.8261], ["O", "4e", 0.3261, 0.7145, 0.5155]], "relaxed_in": "r²SCAN", "starting_structure": "a calculated one from the Materials Project"}, "values": {"host_band_gap_eV": 4.4, "stable_charges": [1, 0, -1], "transition_levels": [{"charges": "+1/0", "above_valence_band_eV": null, "below_conduction_band_eV": null}, {"charges": "0/-1", "above_valence_band_eV": 1.14, "below_conduction_band_eV": 3.26, "kind": "hole localised at the defect"}], "formation_energy_with_fermi_level_at_valence_band_top_eV": {"+1": 2.02, "0": 2.24, "-1": 3.38}, "formation_energy_with_fermi_level_in_mid_gap_eV": 1.18, "growth_for_these_energies": {"favours_the_defect": "most", "chemical_potentials_from_elements_at_0_K_eV": {"Mg": -4.85, "Bi": -1.78}, "in_equilibrium_with": ["O₂ gas at 1000 K and 1 bar", "solid MgO from the Materials Project", "solid Mg₃V₂O₈ from the Materials Project"]}, "opposite_growth": {"chemical_potentials_from_elements_at_0_K_eV": {"Mg": -3.99, "Bi": 0.0}, "in_equilibrium_with": ["elemental Bi", "solid BiVO₄ from the Materials Project", "solid Bi₆V₃O₁₆ from the Materials Project"], "adds_to_formation_energy_eV": 0.92}, "unpaired_electrons": {"+1": 0, "0": 1, "-1": 0}, "capture_of_a_carrier": {"charge_before": 0, "captures": "electron", "zero_phonon_line_eV": 3.26, "relaxation_energy_eV": 1.32, "mean_phonon_energy_meV": 52, "huang_rhys_factor": 25.5, "classical_barrier_to_nonradiative_capture_eV": 0.72, "emission_peak_if_radiative_eV": 1.95, "emission_width_at_300_K_eV": 0.7}}, "ground_state": {"method": "r²SCAN", "program": "our DFT code", "energy_above_hull_meV_per_atom": 0, "magnetic_order": "none"}, "notes_on_the_results": {"notes": ["Aligned by the mean electrostatic potential, HSE06's valence-band top lies 0.50 eV below r²SCAN's, and its conduction-band bottom 0.45 eV above r²SCAN's, whose gap is 3.44 eV with the supercell's settings. These values leave out spin–orbit coupling, which narrows the ground state's gap by 0.11 eV. Unless it is said below, a deep level stays put while those edges move, so its depth changes by that edge's shift.", "The level (+1/0) isn't settled, since if the localised hole comes out too deep, it comes out too near the valence band. The crossing (+1/−1) doesn't depend on that, and lies 0.68 eV above the valence-band top. At the level (0/−1) the hole is localised on a pair of O that were 2.75 Å apart. Its energy is taken from the orbital that it empties, in the distorted cell with that orbital filled, since r²SCAN would spread it out, and moves with the valence-band top from r²SCAN to HSE06.", "At a charge of −1, it has 5 O at 1.97 to 2.28 Å, where Bi had 5 O at 2.14 to 2.47 Å, and lies 0.4 Å off the site. At a charge of +1, it has 6 O at 2.01 to 2.41 Å, where Bi had 5 O at 2.14 to 2.47 Å, and lies 0.3 Å off the site, and one O atom has moved 0.8 Å off its site, and two O have formed a bond of 1.57 Å. At a charge of 0 the defect has the localised hole. It is shared by two O, which close from 2.75 to 2.44 Å and hold 47% and 40% of its orbital.", "At a charge of 0 the defect can capture an electron from the conduction-band bottom, which frees 3.26 eV. The atoms then move, by 3.6 amu^½ Å in mass-weighted distance, and give 1.32 eV to phonons, so the emission peaks at 1.95 eV. Of that relaxation, 0.29 eV is the correction for the cell's size, mostly for the ions' polarisation beyond it. The motion and its forces are only those within the cell. By the forces that set off that motion, the phonons' mean energy is 52 meV, and so the Huang–Rhys factor is 26. That makes the band 0.61 eV wide at half its height in the cold, and 0.70 eV at 300 K. The two states' parabolas cross 0.72 eV up, which is the classical barrier to capture without light. Any error in HSE06's gap passes into these energies. Stiff modes rule the phonons' mean energy, so the Huang–Rhys factor is a lower bound. The electron is taken from its band's edge, though by this method it first traps itself in this crystal, by 0.79 eV, which would lower the zero-phonon line by as much. In our tests in GaN, this method's emission peaks were 0.15 to 0.9 eV too low.", "By this method a hole also traps itself in the perfect crystal, by 0.47 eV, so no more than the rest of its depth binds it to the defect.", "These numbers aren't settled, and are only for information. Counted from the valence-band top, the runs put the level (+1/0) at 0.23 eV.", "O₂ is taken as no richer than at 1000 K and 1 bar, and all else is at 0 K. With the Fermi level less than 1.02 eV below the conduction-band bottom its energy is below zero, so it would form until it had pushed the Fermi level back.", "The remaining notes are on the crystal's structure and ground state.", "Learned potentials relaxed some other structures of this formula and put them higher, and DFT didn't calculate them, so one may still be lower.", "The ground state's band edges weren't searched for again with spin–orbit coupling, so its gap with that may be too wide.", "Without spin–orbit coupling, a wide gap in r²SCAN of an oxide of Bi is typically within about 10% of the measured edge of absorption."]}, "run_times": {"this_property": ["Our DFT code, r²SCAN single point (32 atoms, 24 k-points): 20 s on 4 vCPUs (AMD EPYC).", "Our DFT code, HSE06 single point with band energies (32 atoms, 12 k-points, bands at 5 k-points): 3.6 min on 16 vCPUs (AMD EPYC).", "Our DFT code, r²SCAN single point with band energies (32 atoms, 48 k-points, bands at 4 k-points): 12 s on 16 vCPUs (AMD EPYC).", "Our DFT code, r²SCAN DFPT Γ-point phonons, permittivity and Born charges with their ground state (32 atoms, 24 k-points, further k-points of its own for the field's response): 99 s on 16 vCPUs (AMD EPYC).", "pydefect, finite-size charge corrections, 15 runs: 2 to 4 s each on 4 vCPUs, summing to 35 s.", "Its runs, timed or not, include those on the perfect crystal, and any on an element, but not those behind its hull of competing phases."]}}